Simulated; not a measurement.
{"formula": "Tl2TcBr4Cl2", "space_group": "C2/m", "property": "effective masses", "method": {"name": "r²SCAN+rVV10 without spin–orbit coupling or phonons, as the bare bands' conductivity masses, averaged over each edge's carriers at 300 K", "program": "The DFT code and BoltzTraP2 26.3.1", "known_error": "We have no test on magnets, whose masses depend strongly on the functional."}, "notes": ["A carrier's mass is the harmonic mean over directions.", "The distance to the next band is the least at one k-point, among the states within 0.1 eV of the edge.", "Spin–orbit coupling on its heavy atoms can change the masses markedly.", "The moments are held in their order, which a real crystal may have lost at 300 K. Another order, even of nearly the same energy, can halve or double a heavy mass.", "The remaining notes are on the crystal's structure and ground state.", "Without a U, the gap in r²SCAN+rVV10 of a compound with moments on an open d shell can be several times too narrow.", "r²SCAN+rVV10 can choose the wrong magnetic order, or give one to a crystal that really has none."], "structure": {"cell": {"a": 12.011, "b": 7.23, "c": 7.369, "beta": 127.24}, "sites": [["Tl", "4i", 0.2486, 0, 0.7276], ["Tc", "2a", 0, 0, 0], ["Br", "8j", 0.0231, 0.2449, 0.7823], ["Cl", "4i", 0.2435, 0, 0.2811]], "relaxed_in": "r²SCAN+rVV10", "starting_structure": "a calculated one from the Alexandria database"}, "values": {"electron_mass_mₑ": 1.6, "electron_masses_by_direction_mₑ": {"along b": 1.1, "at 8° from c": 1.5, "at 8° from the normal to the bc plane": 4.2}, "electron_density_of_states_mass_mₑ": 1.6, "effective_density_of_conduction_states_at_300_K_per_cm3": 4.9e+19, "distance_to_the_next_conduction_band_of_its_spin_eV": 0.22, "hole_mass_mₑ": 2.1, "hole_masses_by_direction_mₑ": {"at 9° from c": 1.4, "along b": 2.7, "at 9° from the normal to the bc plane": 3.0}, "hole_density_of_states_mass_mₑ": 2.0, "effective_density_of_valence_states_at_300_K_per_cm3": 6.9e+19, "distance_to_the_next_valence_band_of_its_spin_eV": 0.0}, "ground_state": {"method": "r²SCAN+rVV10", "program": "dft", "energy_above_hull_meV_per_atom": 0, "magnetic_order": "antiferromagnetic"}, "notes_on_the_results": {"notes": ["The magnetic cell is twice as large as the crystal's primitive cell. That folds the bands, so the next band can be the same one, brought from another wavevector."]}, "run_times": {"this_property": ["r²SCAN+rVV10 single point with band energies, 5 runs (18 atoms, 72 k-points, spin-polarised): from 22 s (bands at 33 k-points) to 73 s (bands at 233 k-points) on 16 vCPUs, summing to 4.1 min.", "BoltzTraP2, band interpolation and Boltzmann transport (18 atoms, 18 bands, 486 irreducible k-points): 12 s on 4 vCPUs (Intel Xeon).", "Together these used 67 vCPU-minutes."]}}